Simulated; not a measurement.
{"formula": "YSBr", "space_group": "Pmmn", "property": "effective masses", "method": {"name": "r²SCAN+rVV10 without spin–orbit coupling or phonons, as the bare bands' conductivity masses, averaged over each edge's carriers at 300 K", "program": "The DFT code and BoltzTraP2 26.3.1", "known_error": "In our tests against HSE06 with spin–orbit coupling, r²SCAN's mean masses were 8% off for the electrons of 12 semiconductors and 13% off for the holes of nine, which were mostly too light."}, "notes": ["The layers lie in the ab plane.", "A carrier's mass is the harmonic mean over directions.", "The distance to the next band is the least at one k-point, among the states within 0.1 eV of the edge.", "The remaining notes are on the crystal's structure and ground state.", "The gap in r²SCAN+rVV10 is typically 20 to 30% too narrow, by our tests."], "caution": "The crystal's structure or ground state is in some doubt; see the notes after the results.", "structure": {"origin_choice": 2, "cell": {"a": 4.062, "b": 5.362, "c": 8.009}, "sites": [["Y", "2a", 0.25, 0.25, 0.1416], ["S", "2b", 0.25, 0.75, 0.0882], ["Br", "2b", 0.25, 0.75, 0.6163]], "relaxed_in": "r²SCAN+rVV10", "starting_structure": "a calculated one, made by putting other elements into a structure from the Materials Project or the Crystallography Open Database and relaxing it with the learned potential PET-OMat"}, "values": {"electron_mass_mₑ": 0.93, "electron_masses_by_direction_mₑ": {"along a": 0.58, "along c": 1.1, "along b": 1.8}, "electron_mass_within_layers_mₑ": 0.88, "electron_density_of_states_mass_mₑ": 1.2, "effective_density_of_conduction_states_at_300_K_per_cm3": 3.4e+19, "conduction_bottom_at": "Γ", "distance_to_the_next_conduction_band_eV": 0.07, "hole_mass_mₑ": 0.63, "hole_masses_by_direction_mₑ": {"along b": 0.27, "along a": 1.0, "along c": 15}, "hole_mass_within_layers_mₑ": 0.43, "hole_density_of_states_mass_mₑ": 1.3, "effective_density_of_valence_states_at_300_K_per_cm3": 3.7e+19, "valence_top_at": "Γ", "distance_to_the_next_valence_band_eV": 0.01}, "ground_state": {"method": "r²SCAN+rVV10", "program": "dft", "energy_above_hull_meV_per_atom": 0, "magnetic_order": "none"}, "notes_on_the_results": {"notes": ["The remaining notes are on the crystal's structure and ground state.", "The crystal's relaxation moved far from the starting structure."]}, "run_times": {"this_property": ["r²SCAN+rVV10 single point with band energies (6 atoms, 48 k-points, bands at 64 k-points): 7 s on 4 vCPUs (AMD EPYC).", "r²SCAN+rVV10 single point with band energies, 5 runs (6 atoms, 48 k-points): from 5 s (bands at 259 k-points) to 7 s (bands at 320 k-points) on 16 vCPUs (AMD EPYC), summing to 30 s.", "BoltzTraP2, band interpolation and Boltzmann transport (6 atoms, 5 bands, 827 irreducible k-points): 27 s on 4 vCPUs (Intel Xeon).", "Together these used 10 vCPU-minutes."]}}